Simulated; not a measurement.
{"material": "amorphous As₃₂Si₂₅Te₄₃", "nominal_atomic_percent": {"As": 32.0, "Si": 25.0, "Te": 43.0}, "how_its_cells_were_made": "A learned potential (a NEP) cooled 6 melts of about 100 atoms (starting temperature 1200 K) at 0.7 K/ps, under 0.3 GPa, and another, PET-MAD, annealed them. VASP, in r²SCAN+rVV10 without spin, then relaxed each glass's atoms and volume at 0 K. The melts were cooled under a load, which was chosen to bring six trial glasses near their measured densities. So fast a quench leaves more disorder than a real glass has, and the composition may really crystallise or unmix.", "cell": "Number 3 of 6. One cell's values scatter about the glass's.", "atoms_in_the_cell": {"As": 32, "Si": 25, "Te": 43}, "structure": {"method": "A learned potential's quench, last relaxed in r²SCAN+rVV10 by our DFT code.", "cubic_cell_side_angstrom": 14.585, "positions_angstrom": {"As": [[12.92, 5.2, 9.43], [9.25, 11.18, 4.97], [10.6, 12.74, 8.29], [12.93, 3.92, 3.73], [3.27, 6.81, 1.69], [6.12, 2.56, 12.11], [3.74, 9.94, 14.2], [2.29, 11.72, 13.23], [7.79, 0.61, 0.26], [13.38, 12.19, 0.87], [8.73, 14.37, 6.58], [5.71, 6.5, 6.45], [6.24, 7.46, 8.68], [8.26, 7.45, 3.49], [2.94, 8.44, 10.47], [13.22, 11.37, 6.36], [10.44, 8.79, 7.78], [5.01, 5.9, 10.26], [9.56, 9.05, 12.26], [11.29, 4.55, 13.0], [4.41, 9.14, 8.59], [12.96, 2.65, 9.37], [3.98, 13.55, 13.71], [5.84, 11.23, 11.06], [12.53, 3.54, 0.37], [4.37, 1.38, 2.54], [11.19, 9.33, 1.92], [6.81, 8.35, 1.64], [5.5, 13.16, 4.96], [5.59, 6.21, 1.08], [2.8, 1.11, 13.3], [13.62, 12.29, 4.15]], "Si": [[10.68, 10.98, 13.18], [1.23, 2.45, 6.46], [0.94, 0.25, 14.49], [13.54, 2.51, 7.03], [6.62, 8.26, 5.02], [10.88, 10.91, 6.72], [8.2, 2.44, 13.33], [0.66, 2.57, 10.18], [12.16, 9.17, 9.36], [8.06, 13.66, 13.03], [3.63, 3.57, 3.02], [1.12, 12.59, 0.53], [12.57, 13.53, 7.17], [9.96, 9.1, 3.96], [1.14, 11.12, 4.15], [13.27, 5.06, 11.75], [4.62, 13.23, 11.47], [5.5, 0.86, 4.6], [11.42, 8.0, 11.24], [13.18, 10.53, 2.59], [10.38, 3.14, 1.38], [2.33, 0.4, 3.28], [4.49, 9.43, 11.98], [1.42, 0.65, 11.34], [7.56, 3.02, 6.41]], "Te": [[10.29, 13.21, 12.0], [6.01, 7.42, 12.24], [6.33, 13.64, 7.34], [6.94, 11.42, 13.47], [1.14, 10.28, 9.92], [1.74, 4.2, 4.64], [5.08, 2.64, 6.4], [2.69, 4.38, 0.84], [10.32, 2.33, 11.94], [10.24, 0.59, 1.16], [13.15, 5.7, 1.76], [0.96, 4.13, 12.17], [8.83, 9.86, 9.9], [14.38, 14.44, 8.61], [13.26, 7.33, 12.86], [2.81, 13.71, 9.81], [12.99, 4.9, 6.18], [9.89, 11.39, 0.98], [0.59, 8.98, 2.99], [0.28, 1.34, 2.09], [2.92, 8.16, 6.64], [8.38, 4.33, 0.36], [8.19, 5.44, 6.59], [6.99, 4.16, 10.21], [7.39, 10.13, 6.53], [2.73, 12.49, 2.54], [10.3, 4.06, 3.7], [13.19, 10.65, 13.37], [5.76, 4.9, 3.39], [10.47, 5.92, 10.09], [2.18, 7.85, 14.09], [9.02, 1.89, 8.15], [12.19, 0.9, 5.57], [8.04, 1.48, 4.39], [12.43, 11.61, 9.94], [2.05, 0.13, 5.78], [2.33, 3.45, 8.52], [2.78, 10.94, 6.05], [11.76, 8.01, 5.26], [14.38, 8.28, 8.55], [5.06, 9.36, 3.33], [6.74, 0.16, 11.02], [13.87, 0.03, 12.59]]}}, "density": {"method": "The volume that VASP's r²SCAN+rVV10 gave after the learned potential's quench.", "known_error": "It was about 4% under the measured density in 32 chalcogenide glasses and films.", "g_per_cm3": 4.6}, "thermal_conductivity": {"method": "Calculated by the harmonic theory of Allen and Feldman, in r²SCAN+rVV10 without spin, by our plane-wave PAW DFT code. That relaxed the cell's atoms again at its volume, to 0.003 eV/Å, and found its force constants by perturbation theory, at 300 eV and Γ. They were interpolated to 4×4×4 wavevectors, with the long-ranged forces of the Born charges. A mode's diffusivity sums its couplings to the others by the heat flux, and we gave that sum's delta function a Gaussian's standard deviation of 0.4 meV, which is four spacings of the lower half of the modes. The modes have Bose–Einstein statistics, and the structure is frozen at every temperature. Anharmonicity, the long free paths of sound waves, any electrons' heat and a film's interfaces are left out.", "known_error": "It usually reads low, and it failed its check on changes. For about 35 chalcogenide glasses and films at room temperature, it gave a median of about 0.75 of the measured value, and 0.6 to 1.15 for eight in ten. Most bulk selenides read about 0.7, as did Ge₂Sb₂Te₅, the best-measured film, while one laboratory's films and two Te-rich glasses mostly read high. It followed the changes among bulk Ge–Ga–Se glasses, but among like tellurides it did worse than assuming none. Other temperatures are unchecked, and many such glasses soften or crystallise below 600 K.", "at_300_k_w_per_m_k": 0.136, "along_x_y_and_z_at_300_k_w_per_m_k": [0.126, 0.139, 0.144], "by_temperature_w_per_m_k": {"100 K": 0.124, "150 K": 0.131, "200 K": 0.134, "250 K": 0.135, "300 K": 0.136, "400 K": 0.137, "500 K": 0.138, "600 K": 0.138}}, "dielectric_response": {"method": "Perturbation theory in r²SCAN+rVV10 by our DFT code, on one shifted k-point, with the ions' part from the harmonic modes at Γ. One soft mode can dominate that part in a cell.", "known_error": "These weren't checked against measurements, and defect levels in a quenched cell's gap can inflate them. In 99 chalcogenide cells the electronic constant was a median 6% above that of a method in VASP, and the static one 9%. In this cell, the program warned that the k-points may be too few for this response.", "electronic_dielectric_constant": 11.3, "static_dielectric_constant": 15.4, "mean_born_charges_e": {"As": -0.05, "Si": 1.78, "Te": -1.0}}, "run_times": ["r²SCAN+rVV10 relaxation, perturbation theory with a field and Allen–Feldman sums in our DFT code (100 atoms): 1,022 s on 16 vCPUs (AMD EPYC)."]}